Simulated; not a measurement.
{"material": "amorphous Ga₀.₉La₀.₁O₁.₅ on GaN", "family": "amorphous insulators on GaN and silicon carbide", "design": {"channel": "GaN", "host": "Ga", "guest": "La", "share": 0.1, "nitrogen": 0}, "what": "one periodic stack of amorphous Ga₀.₉La₀.₁O₁.₅ and GaN(0001), with two interfaces", "formula": "Ga165La5H18N120O84", "method": "Quenched from the melt with the learned potential PET-MAD, and partly relaxed in r²SCAN with the channel's inner planes held. The barriers use this stack's line-up, HSE06 edges for the channel, and dielectric-dependent PBE0 edges for the vibrating glass. The channel is two mirrored halves, whose backs are capped with hydrogen and face each other across a gap.", "check_against_measurements": {"summary": "Barriers for holes were compared with 18 photoemission values from three groups, mostly of simple oxides on GaN. A change of insulator within one group's values was 0.63 eV off, against 1.03 eV for predicting no change, but among the metal oxides alone it was hardly better than predicting no change. Barriers for electrons failed the same check (1.6 eV off, no better than no change), and oxynitrides, the interface's own dipole and the other properties are unchecked.", "properties": {"barrier for holes": {"bar": "missed, with an error in a change of 0.63 eV, where 0.5 was allowed and predicting no change gives 1.03", "least_change_taken_as_resolved": "0.65 eV"}}, "failed": {"barrier for electrons": "an error in a change of 1.63 eV, against a bar of 0.50 and 1.60 for predicting no change"}}, "known_limit": "Against 12 measured cases on GaN and SiC, ten of this method's conduction edges were within about 0.8 eV, as often high as low. MgO's was about 3 eV too low, and that of an oxide of Al and Ti 1.5 eV too high. So a change in the barrier for electrons between insulators was no better than predicting none.", "caveats": ["By our own rule, a cell is partly crystallised if its cations' strongest Bragg peak is over half a perfect crystal's. Glassy ones have 0.15 to 0.4 of it, and some lie between.", "The hybrid's gaps of these glasses can miss those of real films by about 2 eV either way. Silica's is 9.9 eV against a measured 8.9 (Afanas'ev and Stesmans, 2000), and MgO's barriers on GaN are 2.3 eV for holes and 0.1 for electrons, against a measured 1.2 and 2.8 (Supardan and colleagues, 2019)."], "against_photoemission": "This very pair wasn't compared. In the check's Ga₂O₃ on GaN, the insulator's conduction edge over the channel's valence edge is 0.38 eV below one group's measured value, and the barrier for holes is within 0.1 eV of one group's measured value. This design may miss by another amount.", "quench_ps": 14.7, "partly_crystallised": false, "strongest_bragg_peak_of_the_cations": 0.34, "barriers_ev": {"electrons": 0.685, "holes": 1.083}, "r2scan_gap_at_one_k_point_ev": 2.342, "largest_force_left_ev_angstrom": 0.08, "structure_from_learned_potential": {"lattice_angstrom": [[9.567, 5.524, 0.0], [-9.567, 5.524, 0.0], [0.0, 0.0, 46.511]], "sites_fractional": [["Ga", 0.9993, 0.4961, 0.6015], ["Ga", 0.1673, 0.8282, 0.6018], ["Ga", 0.9961, 0.9956, 0.6047], ["Ga", 0.1623, 0.3236, 0.607], ["Ga", 0.3339, 0.6602, 0.602], ["Ga", 0.3289, 0.1585, 0.6023], ["Ga", 0.4976, 0.4931, 0.6025], ["Ga", 0.6655, 0.8275, 0.6052], ["Ga", 0.5003, 0.9976, 0.6004], ["Ga", 0.6692, 0.3315, 0.6011], ["Ga", 0.833, 0.6654, 0.6024], ["Ga", 0.8292, 0.1619, 0.6033], ["N", 0.1681, 0.6619, 0.5887], ["N", 0.3319, 0.9949, 0.5881], ["N", 0.1627, 0.1609, 0.59], ["N", 0.3271, 0.4901, 0.5898], ["N", 0.5006, 0.8285, 0.59], ["N", 0.4983, 0.3264, 0.5896], ["N", 0.6647, 0.6624, 0.5894], ["N", 0.8286, 0.9942, 0.5898], ["N", 0.6668, 0.164, 0.5881], ["N", 0.8348, 0.5007, 0.5884], ["N", 0.0014, 0.8321, 0.59], ["N", 0.9992, 0.3283, 0.5905], ["Ga", 0.1671, 0.6663, 0.547], ["Ga", 0.333, 0.9997, 0.5467], ["Ga", 0.1656, 0.1662, 0.548], ["Ga", 0.3315, 0.4976, 0.5478], ["Ga", 0.5008, 0.8324, 0.5475], ["Ga", 0.4996, 0.3324, 0.5474], ["Ga", 0.6664, 0.6666, 0.5475], ["Ga", 0.8324, 0.9989, 0.5479], ["Ga", 0.6675, 0.1666, 0.5467], ["Ga", 0.8338, 0.5007, 0.5468], ["Ga", 0.0003, 0.8339, 0.5476], ["Ga", 0.0006, 0.3322, 0.548], ["N", 0.0, 0.5, 0.5336], ["N", 0.1667, 0.8333, 0.5336], ["N", 0.0, 0.0, 0.5336], ["N", 0.1667, 0.3333, 0.5336], ["N", 0.3333, 0.6667, 0.5336], ["N", 0.3333, 0.1667, 0.5336], ["N", 0.5, 0.5, 0.5336], ["N", 0.6667, 0.8333, 0.5336], ["N", 0.5, 0.0, 0.5336], ["N", 0.6667, 0.3333, 0.5336], ["N", 0.8333, 0.6667, 0.5336], ["N", 0.8333, 0.1667, 0.5336], ["Ga", 0.0, 0.5, 0.4916], ["Ga", 0.1667, 0.8333, 0.4916], ["Ga", 0.0, 0.0, 0.4916], ["Ga", 0.1667, 0.3333, 0.4916], ["Ga", 0.3333, 0.6667, 0.4916], ["Ga", 0.3333, 0.1667, 0.4916], ["Ga", 0.5, 0.5, 0.4916], ["Ga", 0.6667, 0.8333, 0.4916], ["Ga", 0.5, 0.0, 0.4916], ["Ga", 0.6667, 0.3333, 0.4916], ["Ga", 0.8333, 0.6667, 0.4916], ["Ga", 0.8333, 0.1667, 0.4916], ["N", 0.1667, 0.6667, 0.4778], ["N", 0.3333, 1.0, 0.4778], ["N", 0.1667, 0.1667, 0.4778], ["N", 0.3333, 0.5, 0.4778], ["N", 0.5, 0.8333, 0.4778], ["N", 0.5, 0.3333, 0.4778], ["N", 0.6667, 0.6667, 0.4778], ["N", 0.8333, 1.0, 0.4778], ["N", 0.6667, 0.1667, 0.4778], ["N", 0.8333, 0.5, 0.4778], ["N", 0.0, 0.8333, 0.4778], ["N", 1.0, 0.3333, 0.4778], ["Ga", 0.1667, 0.6667, 0.4357], ["Ga", 0.3333, 1.0, 0.4357], ["Ga", 0.1667, 0.1667, 0.4357], ["Ga", 0.3333, 0.5, 0.4357], ["Ga", 0.5, 0.8333, 0.4357], ["Ga", 0.5, 0.3333, 0.4357], ["Ga", 0.6667, 0.6667, 0.4357], ["Ga", 0.8333, 1.0, 0.4357], ["Ga", 0.6667, 0.1667, 0.4357], ["Ga", 0.8333, 0.5, 0.4357], ["Ga", 0.0, 0.8333, 0.4357], ["Ga", 1.0, 0.3333, 0.4357], ["N", 0.0, 0.5, 0.422], ["N", 0.1667, 0.8333, 0.422], ["N", 0.0, 0.0, 0.422], ["N", 0.1667, 0.3333, 0.422], ["N", 0.3333, 0.6667, 0.422], ["N", 0.3333, 0.1667, 0.422], ["N", 0.5, 0.5, 0.422], ["N", 0.6667, 0.8333, 0.422], ["N", 0.5, 0.0, 0.422], ["N", 0.6667, 0.3333, 0.422], ["N", 0.8333, 0.6667, 0.422], ["N", 0.8333, 0.1667, 0.422], ["Ga", 0.0, 0.5, 0.3799], ["Ga", 0.1667, 0.8333, 0.3799], ["Ga", 0.0, 0.0, 0.3799], ["Ga", 0.1667, 0.3333, 0.3799], ["Ga", 0.3333, 0.6667, 0.3799], ["Ga", 0.3333, 0.1667, 0.3799], ["Ga", 0.5, 0.5, 0.3799], ["Ga", 0.6667, 0.8333, 0.3799], ["Ga", 0.5, 0.0, 0.3799], ["Ga", 0.6667, 0.3333, 0.3799], ["Ga", 0.8333, 0.6667, 0.3799], ["Ga", 0.8333, 0.1667, 0.3799], ["N", 0.1667, 0.6667, 0.3661], ["N", 0.3333, 1.0, 0.3661], ["N", 0.1667, 0.1667, 0.3661], ["N", 0.3333, 0.5, 0.3661], ["N", 0.5, 0.8333, 0.3661], ["N", 0.5, 0.3333, 0.3661], ["N", 0.6667, 0.6667, 0.3661], ["N", 0.8333, 1.0, 0.3661], ["N", 0.6667, 0.1667, 0.3661], ["N", 0.8333, 0.5, 0.3661], ["N", 0.0, 0.8333, 0.3661], ["N", 1.0, 0.3333, 0.3661], ["H", 0.3333, 1.0, 0.3442], ["H", 0.1667, 0.1667, 0.3442], ["H", 0.3333, 0.5, 0.3442], ["H", 0.5, 0.8333, 0.3442], ["H", 0.6667, 0.6667, 0.3442], ["H", 0.6667, 0.1667, 0.3442], ["H", 0.8333, 0.5, 0.3442], ["H", 0.0, 0.8333, 0.3442], ["H", 1.0, 0.3333, 0.3442], ["Ga", 0.0008, 0.5091, 0.9967], ["Ga", 0.1639, 0.8334, 0.0015], ["Ga", 0.9948, 0.9973, 0.0016], ["Ga", 0.1664, 0.3288, 0.0004], ["Ga", 0.3307, 0.6616, 0.0022], ["Ga", 0.327, 0.1618, 0.0022], ["Ga", 0.4979, 0.4971, 0.0014], ["Ga", 0.6661, 0.8345, 0.9992], ["Ga", 0.4947, 0.9972, 0.0002], ["Ga", 0.6614, 0.3294, 0.9995], ["Ga", 0.83, 0.6659, 0.001], ["Ga", 0.8276, 0.1626, 0.0003], ["N", 0.1648, 0.6667, 0.0143], ["N", 0.3301, 0.9973, 0.015], ["N", 0.1617, 0.1622, 0.0153], ["N", 0.3318, 0.4951, 0.015], ["N", 0.4986, 0.8317, 0.0132], ["N", 0.4967, 0.33, 0.014], ["N", 0.6638, 0.6664, 0.0139], ["N", 0.8291, 0.9983, 0.0147], ["N", 0.6624, 0.1652, 0.014], ["N", 0.8301, 0.4971, 0.0123], ["N", 0.9958, 0.8306, 0.0145], ["N", 0.9983, 0.3365, 0.0106], ["Ga", 0.1659, 0.6663, 0.0559], ["Ga", 0.3332, 0.9995, 0.0564], ["Ga", 0.1661, 0.1663, 0.0565], ["Ga", 0.3333, 0.499, 0.0564], ["Ga", 0.5005, 0.8335, 0.0556], ["Ga", 0.5001, 0.333, 0.056], ["Ga", 0.6665, 0.6672, 0.0559], ["Ga", 0.8326, 0.9996, 0.0561], ["Ga", 0.6661, 0.1666, 0.0557], ["Ga", 0.8333, 0.4993, 0.0551], ["Ga", 0.9996, 0.8332, 0.0562], ["Ga", 0.9999, 0.3344, 0.0546], ["N", 0.0, 0.5, 0.0696], ["N", 0.1667, 0.8333, 0.0696], ["N", 0.0, 0.0, 0.0696], ["N", 0.1667, 0.3333, 0.0696], ["N", 0.3333, 0.6667, 0.0696], ["N", 0.3333, 0.1667, 0.0696], ["N", 0.5, 0.5, 0.0696], ["N", 0.6667, 0.8333, 0.0696], ["N", 0.5, 0.0, 0.0696], ["N", 0.6667, 0.3333, 0.0696], ["N", 0.8333, 0.6667, 0.0696], ["N", 0.8333, 0.1667, 0.0696], ["Ga", 0.0, 0.5, 0.1117], ["Ga", 0.1667, 0.8333, 0.1117], ["Ga", 0.0, 0.0, 0.1117], ["Ga", 0.1667, 0.3333, 0.1117], ["Ga", 0.3333, 0.6667, 0.1117], ["Ga", 0.3333, 0.1667, 0.1117], ["Ga", 0.5, 0.5, 0.1117], ["Ga", 0.6667, 0.8333, 0.1117], ["Ga", 0.5, 0.0, 0.1117], ["Ga", 0.6667, 0.3333, 0.1117], ["Ga", 0.8333, 0.6667, 0.1117], ["Ga", 0.8333, 0.1667, 0.1117], ["N", 0.1667, 0.6667, 0.1254], ["N", 0.3333, 1.0, 0.1254], ["N", 0.1667, 0.1667, 0.1254], ["N", 0.3333, 0.5, 0.1254], ["N", 0.5, 0.8333, 0.1254], ["N", 0.5, 0.3333, 0.1254], ["N", 0.6667, 0.6667, 0.1254], ["N", 0.8333, 1.0, 0.1254], ["N", 0.6667, 0.1667, 0.1254], ["N", 0.8333, 0.5, 0.1254], ["N", 0.0, 0.8333, 0.1254], ["N", 1.0, 0.3333, 0.1254], ["Ga", 0.1667, 0.6667, 0.1675], ["Ga", 0.3333, 1.0, 0.1675], ["Ga", 0.1667, 0.1667, 0.1675], ["Ga", 0.3333, 0.5, 0.1675], ["Ga", 0.5, 0.8333, 0.1675], ["Ga", 0.5, 0.3333, 0.1675], ["Ga", 0.6667, 0.6667, 0.1675], ["Ga", 0.8333, 1.0, 0.1675], ["Ga", 0.6667, 0.1667, 0.1675], ["Ga", 0.8333, 0.5, 0.1675], ["Ga", 0.0, 0.8333, 0.1675], ["Ga", 1.0, 0.3333, 0.1675], ["N", 0.0, 0.5, 0.1813], ["N", 0.1667, 0.8333, 0.1813], ["N", 0.0, 0.0, 0.1813], ["N", 0.1667, 0.3333, 0.1813], ["N", 0.3333, 0.6667, 0.1813], ["N", 0.3333, 0.1667, 0.1813], ["N", 0.5, 0.5, 0.1813], ["N", 0.6667, 0.8333, 0.1813], ["N", 0.5, 0.0, 0.1813], ["N", 0.6667, 0.3333, 0.1813], ["N", 0.8333, 0.6667, 0.1813], ["N", 0.8333, 0.1667, 0.1813], ["Ga", 0.0, 0.5, 0.2234], ["Ga", 0.1667, 0.8333, 0.2234], ["Ga", 0.0, 0.0, 0.2234], ["Ga", 0.1667, 0.3333, 0.2234], ["Ga", 0.3333, 0.6667, 0.2234], ["Ga", 0.3333, 0.1667, 0.2234], ["Ga", 0.5, 0.5, 0.2234], ["Ga", 0.6667, 0.8333, 0.2234], ["Ga", 0.5, 0.0, 0.2234], ["Ga", 0.6667, 0.3333, 0.2234], ["Ga", 0.8333, 0.6667, 0.2234], ["Ga", 0.8333, 0.1667, 0.2234], ["N", 0.1667, 0.6667, 0.2371], ["N", 0.3333, 1.0, 0.2371], ["N", 0.1667, 0.1667, 0.2371], ["N", 0.3333, 0.5, 0.2371], ["N", 0.5, 0.8333, 0.2371], ["N", 0.5, 0.3333, 0.2371], ["N", 0.6667, 0.6667, 0.2371], ["N", 0.8333, 1.0, 0.2371], ["N", 0.6667, 0.1667, 0.2371], ["N", 0.8333, 0.5, 0.2371], ["N", 0.0, 0.8333, 0.2371], ["N", 1.0, 0.3333, 0.2371], ["H", 0.3333, 1.0, 0.2591], ["H", 0.1667, 0.1667, 0.2591], ["H", 0.3333, 0.5, 0.2591], ["H", 0.5, 0.8333, 0.2591], ["H", 0.6667, 0.6667, 0.2591], ["H", 0.6667, 0.1667, 0.2591], ["H", 0.8333, 0.5, 0.2591], ["H", 0.0, 0.8333, 0.2591], ["H", 1.0, 0.3333, 0.2591], ["O", 0.9935, 0.739, 0.9021], ["O", 0.5383, 0.224, 0.6817], ["O", 0.4733, 0.1437, 0.9179], ["O", 0.6769, 0.134, 0.8036], ["O", 0.4258, 0.9573, 0.863], ["O", 0.5816, 0.4231, 0.7262], ["Ga", 0.8033, 0.1095, 0.7122], ["O", 0.0177, 0.5778, 0.9579], ["O", 0.2952, 0.8086, 0.9188], ["O", 0.9584, 0.2615, 0.696], ["Ga", 0.6261, 0.2727, 0.8178], ["O", 0.8387, 0.666, 0.6426], ["O", 0.6428, 0.0459, 0.6906], ["O", 0.716, 0.3423, 0.6396], ["Ga", 0.1892, 0.6396, 0.9385], ["Ga", 0.5342, 0.424, 0.7656], ["Ga", 0.1559, 0.8118, 0.7066], ["O", 0.1314, 0.5224, 0.816], ["Ga", 0.2998, 0.4695, 0.94], ["O", 0.3349, 0.6516, 0.6431], ["O", 0.6359, 0.3056, 0.9592], ["O", 0.3755, 0.3414, 0.9169], ["Ga", 0.6651, 0.1501, 0.7637], ["O", 0.2039, 0.8233, 0.6412], ["O", 0.5173, 0.4968, 0.9612], ["Ga", 0.3061, 0.9599, 0.8303], ["O", 0.4702, 0.6783, 0.8161], ["Ga", 0.8941, 0.863, 0.8285], ["O", 0.6855, 0.8308, 0.9591], ["O", 0.8377, 0.965, 0.8061], ["O", 0.9926, 0.9712, 0.861], ["O", 0.7166, 0.7349, 0.8466], ["Ga", 0.6372, 0.1448, 0.9415], ["O", 0.8337, 0.4702, 0.6942], ["O", 0.4579, 0.7638, 0.711], ["O", 0.1529, 0.8507, 0.8527], ["O", 0.4436, 0.4488, 0.8572], ["La", 0.6092, 0.9274, 0.8292], ["O", 0.9447, 0.4057, 0.8737], ["O", 0.1795, 0.0123, 0.9182], ["O", 0.7798, 0.1199, 0.9621], ["Ga", 0.4749, 0.2959, 0.9423], ["Ga", 0.832, 0.4515, 0.7817], ["O", 0.1616, 0.8239, 0.7462], ["O", 0.4831, 0.0051, 0.75], ["Ga", 0.99, 0.7242, 0.9408], ["O", 0.2991, 0.1287, 0.8678], ["O", 0.1751, 0.1595, 0.7132], ["Ga", 0.8449, 0.5124, 0.6568], ["La", 0.3531, 0.2992, 0.6765], ["Ga", 0.1238, 0.4449, 0.884], ["O", 0.3201, 0.1508, 0.9621], ["O", 0.7601, 0.719, 0.6973], ["O", 0.5459, 0.8112, 0.8747], ["O", 0.6518, 0.7893, 0.6454], ["Ga", 0.1959, 0.2717, 0.7443], ["Ga", 0.2754, 0.2695, 0.8536], ["O", 0.2194, 0.6268, 0.8697], ["O", 0.8147, 0.1552, 0.6432], ["O", 0.8269, 0.6762, 0.9606], ["O", 0.7425, 0.2485, 0.7297], ["Ga", 0.0034, 0.7854, 0.7695], ["Ga", 0.8872, 0.0093, 0.768], ["Ga", 0.3149, 0.9781, 0.9387], ["Ga", 0.3016, 0.6502, 0.8033], ["Ga", 0.9519, 0.0963, 0.8811], ["Ga", 0.3411, 0.9938, 0.6566], ["O", 0.142, 0.2826, 0.6465], ["O", 0.4466, 0.5385, 0.6935], ["Ga", 0.1804, 0.6562, 0.657], ["O", 0.4755, 0.4815, 0.6413], ["O", 0.3048, 0.6164, 0.9642], ["O", 0.9451, 0.757, 0.8079], ["O", 0.9526, 0.9817, 0.6435], ["O", 0.2058, 0.2302, 0.8173], ["Ga", 0.4617, 0.1311, 0.878], ["O", 0.9101, 0.5993, 0.758], ["O", 0.3479, 0.2752, 0.7637], ["O", 0.4311, 0.1536, 0.8182], ["O", 0.1449, 0.6482, 0.6952], ["O", 0.0106, 0.5257, 0.6414], ["Ga", 0.3199, 0.8791, 0.7695], ["Ga", 0.6563, 0.1661, 0.6594], ["Ga", 0.4853, 0.9376, 0.7122], ["O", 0.336, 0.944, 0.6944], ["O", 0.5757, 0.4662, 0.8042], ["O", 0.8821, 0.0046, 0.6936], ["Ga", 0.147, 0.1391, 0.9401], ["O", 0.1368, 0.4649, 0.9228], ["Ga", 0.6645, 0.3341, 0.7088], ["O", 0.2043, 0.3114, 0.9623], ["O", 0.7237, 0.1417, 0.9092], ["O", 0.9886, 0.0122, 0.9625], ["O", 0.0454, 0.8671, 0.69], ["Ga", 0.5518, 0.5791, 0.8276], ["O", 0.9515, 0.9037, 0.7499], ["O", 0.0471, 0.1828, 0.769], ["O", 0.2182, 0.9656, 0.7921], ["O", 0.7565, 0.0378, 0.7498], ["O", 0.3097, 0.6947, 0.7647], ["O", 0.1284, 0.2914, 0.868], ["Ga", 0.4714, 0.5005, 0.8948], ["La", 0.9976, 0.2774, 0.8118], ["Ga", 0.9669, 0.1555, 0.663], ["O", 0.2224, 0.4441, 0.7359], ["Ga", 0.8276, 0.8173, 0.6643], ["O", 0.1584, 0.8474, 0.9618], ["Ga", 0.372, 0.7804, 0.885], ["O", 0.5051, 0.0218, 0.6399], ["O", 0.3601, 0.8483, 0.8088], ["Ga", 0.486, 0.639, 0.6598], ["Ga", 0.7816, 0.2385, 0.8763], ["O", 0.8157, 0.9279, 0.9045], ["O", 0.8109, 0.429, 0.821], ["La", 0.0033, 0.4503, 0.7264], ["O", 0.658, 0.6236, 0.9061], ["Ga", 0.6096, 0.6015, 0.7156], ["Ga", 0.6635, 0.664, 0.9454], ["La", 0.0071, 0.6106, 0.8464], ["Ga", 0.3817, 0.621, 0.7369], ["O", 0.4774, 0.0019, 0.9609], ["Ga", 0.688, 0.7807, 0.8846], ["O", 0.9228, 0.3536, 0.7734], ["O", 0.6378, 0.3153, 0.775], ["Ga", 0.1036, 0.9183, 0.8841], ["O", 0.5294, 0.5952, 0.7516], ["O", 0.631, 0.2474, 0.8601], ["O", 0.4041, 0.6007, 0.9121], ["O", 0.3076, 0.1267, 0.6418], ["Ga", 0.0166, 0.9815, 0.7127], ["O", 0.0128, 0.1584, 0.9181], ["Ga", 0.8434, 0.0187, 0.9401], ["Ga", 0.2923, 0.1586, 0.795], ["O", 0.8334, 0.1222, 0.856]]}, "structure_after_r2scan": {"lattice_angstrom": [[9.567, 5.524, 0.0], [-9.567, 5.524, 0.0], [0.0, 0.0, 46.511]], "sites_fractional": [["Ga", 0.0008, 0.4991, 0.6018], ["Ga", 0.1689, 0.8313, 0.6019], ["Ga", 0.9967, 0.9979, 0.6049], ["Ga", 0.1634, 0.3262, 0.6068], ["Ga", 0.3341, 0.6626, 0.602], ["Ga", 0.3302, 0.1617, 0.6026], ["Ga", 0.4982, 0.4951, 0.602], ["Ga", 0.6665, 0.8301, 0.6046], ["Ga", 0.5017, 0.0011, 0.601], ["Ga", 0.671, 0.3342, 0.6013], ["Ga", 0.8335, 0.6677, 0.6024], ["Ga", 0.8304, 0.1643, 0.6036], ["N", 0.1691, 0.665, 0.5887], ["N", 0.3333, 0.998, 0.5883], ["N", 0.1636, 0.163, 0.5901], ["N", 0.3277, 0.4929, 0.5896], ["N", 0.501, 0.8315, 0.59], ["N", 0.4998, 0.3285, 0.5895], ["N", 0.6656, 0.6645, 0.5891], ["N", 0.8297, 0.997, 0.5897], ["N", 0.6683, 0.1666, 0.5881], ["N", 0.8364, 0.5033, 0.5884], ["N", 0.0024, 0.8345, 0.59], ["N", 0.0002, 0.331, 0.5905], ["Ga", 0.1672, 0.6666, 0.547], ["Ga", 0.3333, 0.0001, 0.5469], ["Ga", 0.1657, 0.1664, 0.5481], ["Ga", 0.3314, 0.498, 0.5478], ["Ga", 0.5008, 0.833, 0.5476], ["Ga", 0.4998, 0.3325, 0.5474], ["Ga", 0.6666, 0.6668, 0.5474], ["Ga", 0.8327, 0.9995, 0.548], ["Ga", 0.6676, 0.1668, 0.5469], ["Ga", 0.834, 0.501, 0.5469], ["Ga", 0.0004, 0.8343, 0.5478], ["Ga", 0.0007, 0.3326, 0.5482], ["N", 0.0, 0.5, 0.5336], ["N", 0.1667, 0.8333, 0.5336], ["N", 0.0, 0.0, 0.5336], ["N", 0.1667, 0.3333, 0.5336], ["N", 0.3333, 0.6667, 0.5336], ["N", 0.3333, 0.1667, 0.5336], ["N", 0.5, 0.5, 0.5336], ["N", 0.6667, 0.8333, 0.5336], ["N", 0.5, 0.0, 0.5336], ["N", 0.6667, 0.3333, 0.5336], ["N", 0.8333, 0.6667, 0.5336], ["N", 0.8333, 0.1667, 0.5336], ["Ga", 0.0, 0.5, 0.4916], ["Ga", 0.1667, 0.8333, 0.4916], ["Ga", 0.0, 0.0, 0.4916], ["Ga", 0.1667, 0.3333, 0.4916], ["Ga", 0.3333, 0.6667, 0.4916], ["Ga", 0.3333, 0.1667, 0.4916], ["Ga", 0.5, 0.5, 0.4916], ["Ga", 0.6667, 0.8333, 0.4916], ["Ga", 0.5, 0.0, 0.4916], ["Ga", 0.6667, 0.3333, 0.4916], ["Ga", 0.8333, 0.6667, 0.4916], ["Ga", 0.8333, 0.1667, 0.4916], ["N", 0.1667, 0.6667, 0.4778], ["N", 0.3333, 1.0, 0.4778], ["N", 0.1667, 0.1667, 0.4778], ["N", 0.3333, 0.5, 0.4778], ["N", 0.5, 0.8333, 0.4778], ["N", 0.5, 0.3333, 0.4778], ["N", 0.6667, 0.6667, 0.4778], ["N", 0.8333, 1.0, 0.4778], ["N", 0.6667, 0.1667, 0.4778], ["N", 0.8333, 0.5, 0.4778], ["N", 0.0, 0.8333, 0.4778], ["N", 1.0, 0.3333, 0.4778], ["Ga", 0.1667, 0.6667, 0.4357], ["Ga", 0.3333, 1.0, 0.4357], ["Ga", 0.1667, 0.1667, 0.4357], ["Ga", 0.3333, 0.5, 0.4357], ["Ga", 0.5, 0.8333, 0.4357], ["Ga", 0.5, 0.3333, 0.4357], ["Ga", 0.6667, 0.6667, 0.4357], ["Ga", 0.8333, 1.0, 0.4357], ["Ga", 0.6667, 0.1667, 0.4357], ["Ga", 0.8333, 0.5, 0.4357], ["Ga", 0.0, 0.8333, 0.4357], ["Ga", 1.0, 0.3333, 0.4357], ["N", 0.0, 0.5, 0.422], ["N", 0.1667, 0.8333, 0.422], ["N", 0.0, 0.0, 0.422], ["N", 0.1667, 0.3333, 0.422], ["N", 0.3333, 0.6667, 0.422], ["N", 0.3333, 0.1667, 0.422], ["N", 0.5, 0.5, 0.422], ["N", 0.6667, 0.8333, 0.422], ["N", 0.5, 0.0, 0.422], ["N", 0.6667, 0.3333, 0.422], ["N", 0.8333, 0.6667, 0.422], ["N", 0.8333, 0.1667, 0.422], ["Ga", 0.0, 0.5, 0.3799], ["Ga", 0.1667, 0.8333, 0.3799], ["Ga", 0.0, 0.0, 0.3799], ["Ga", 0.1667, 0.3333, 0.3799], ["Ga", 0.3333, 0.6667, 0.3799], ["Ga", 0.3333, 0.1667, 0.3799], ["Ga", 0.5, 0.5, 0.3799], ["Ga", 0.6667, 0.8333, 0.3799], ["Ga", 0.5, 0.0, 0.3799], ["Ga", 0.6667, 0.3333, 0.3799], ["Ga", 0.8333, 0.6667, 0.3799], ["Ga", 0.8333, 0.1667, 0.3799], ["N", 0.1667, 0.6667, 0.3661], ["N", 0.3333, 1.0, 0.3661], ["N", 0.1667, 0.1667, 0.3661], ["N", 0.3333, 0.5, 0.3661], ["N", 0.5, 0.8333, 0.3661], ["N", 0.5, 0.3333, 0.3661], ["N", 0.6667, 0.6667, 0.3661], ["N", 0.8333, 1.0, 0.3661], ["N", 0.6667, 0.1667, 0.3661], ["N", 0.8333, 0.5, 0.3661], ["N", 0.0, 0.8333, 0.3661], ["N", 1.0, 0.3333, 0.3661], ["H", 0.3333, 1.0, 0.3442], ["H", 0.1667, 0.1667, 0.3442], ["H", 0.3333, 0.5, 0.3442], ["H", 0.5, 0.8333, 0.3442], ["H", 0.6667, 0.6667, 0.3442], ["H", 0.6667, 0.1667, 0.3442], ["H", 0.8333, 0.5, 0.3442], ["H", 0.0, 0.8333, 0.3442], ["H", 1.0, 0.3333, 0.3442], ["Ga", 0.0052, 0.5138, 0.9959], ["Ga", 0.1663, 0.8376, 0.0009], ["Ga", 0.9982, 0.0019, 0.0013], ["Ga", 0.1705, 0.3338, 0.0002], ["Ga", 0.3346, 0.6666, 0.003], ["Ga", 0.3308, 0.1662, 0.0023], ["Ga", 0.5027, 0.5006, 0.0023], ["Ga", 0.6703, 0.8392, 0.9991], ["Ga", 0.4983, 0.0017, 0.0001], ["Ga", 0.6658, 0.3338, 0.9998], ["Ga", 0.8314, 0.6699, 0.9993], ["Ga", 0.8308, 0.167, 0.0002], ["N", 0.1672, 0.6708, 0.0141], ["N", 0.3326, 0.0007, 0.0148], ["N", 0.1652, 0.1668, 0.0152], ["N", 0.3355, 0.499, 0.0152], ["N", 0.5029, 0.8368, 0.0134], ["N", 0.5005, 0.3328, 0.0146], ["N", 0.6678, 0.6709, 0.014], ["N", 0.8329, 0.003, 0.0148], ["N", 0.6657, 0.1688, 0.0141], ["N", 0.8347, 0.5027, 0.0118], ["N", 0.9976, 0.8339, 0.0139], ["N", 0.0021, 0.341, 0.0105], ["Ga", 0.1657, 0.6668, 0.0558], ["Ga", 0.3333, 0.9997, 0.0563], ["Ga", 0.1663, 0.1667, 0.0564], ["Ga", 0.3335, 0.4993, 0.0565], ["Ga", 0.5014, 0.8345, 0.0556], ["Ga", 0.5004, 0.3331, 0.0563], ["Ga", 0.6675, 0.668, 0.0558], ["Ga", 0.833, 0.0001, 0.0561], ["Ga", 0.6664, 0.1669, 0.0558], ["Ga", 0.8341, 0.5005, 0.0548], ["Ga", 0.9995, 0.8333, 0.0558], ["Ga", 0.0004, 0.3352, 0.0544], ["N", 0.0, 0.5, 0.0696], ["N", 0.1667, 0.8333, 0.0696], ["N", 0.0, 0.0, 0.0696], ["N", 0.1667, 0.3333, 0.0696], ["N", 0.3333, 0.6667, 0.0696], ["N", 0.3333, 0.1667, 0.0696], ["N", 0.5, 0.5, 0.0696], ["N", 0.6667, 0.8333, 0.0696], ["N", 0.5, 0.0, 0.0696], ["N", 0.6667, 0.3333, 0.0696], ["N", 0.8333, 0.6667, 0.0696], ["N", 0.8333, 0.1667, 0.0696], ["Ga", 0.0, 0.5, 0.1117], ["Ga", 0.1667, 0.8333, 0.1117], ["Ga", 0.0, 0.0, 0.1117], ["Ga", 0.1667, 0.3333, 0.1117], ["Ga", 0.3333, 0.6667, 0.1117], ["Ga", 0.3333, 0.1667, 0.1117], ["Ga", 0.5, 0.5, 0.1117], ["Ga", 0.6667, 0.8333, 0.1117], ["Ga", 0.5, 0.0, 0.1117], ["Ga", 0.6667, 0.3333, 0.1117], ["Ga", 0.8333, 0.6667, 0.1117], ["Ga", 0.8333, 0.1667, 0.1117], ["N", 0.1667, 0.6667, 0.1254], ["N", 0.3333, 1.0, 0.1254], ["N", 0.1667, 0.1667, 0.1254], ["N", 0.3333, 0.5, 0.1254], ["N", 0.5, 0.8333, 0.1254], ["N", 0.5, 0.3333, 0.1254], ["N", 0.6667, 0.6667, 0.1254], ["N", 0.8333, 1.0, 0.1254], ["N", 0.6667, 0.1667, 0.1254], ["N", 0.8333, 0.5, 0.1254], ["N", 0.0, 0.8333, 0.1254], ["N", 1.0, 0.3333, 0.1254], ["Ga", 0.1667, 0.6667, 0.1675], ["Ga", 0.3333, 1.0, 0.1675], ["Ga", 0.1667, 0.1667, 0.1675], ["Ga", 0.3333, 0.5, 0.1675], ["Ga", 0.5, 0.8333, 0.1675], ["Ga", 0.5, 0.3333, 0.1675], ["Ga", 0.6667, 0.6667, 0.1675], ["Ga", 0.8333, 1.0, 0.1675], ["Ga", 0.6667, 0.1667, 0.1675], ["Ga", 0.8333, 0.5, 0.1675], ["Ga", 0.0, 0.8333, 0.1675], ["Ga", 1.0, 0.3333, 0.1675], ["N", 0.0, 0.5, 0.1813], ["N", 0.1667, 0.8333, 0.1813], ["N", 0.0, 0.0, 0.1813], ["N", 0.1667, 0.3333, 0.1813], ["N", 0.3333, 0.6667, 0.1813], ["N", 0.3333, 0.1667, 0.1813], ["N", 0.5, 0.5, 0.1813], ["N", 0.6667, 0.8333, 0.1813], ["N", 0.5, 0.0, 0.1813], ["N", 0.6667, 0.3333, 0.1813], ["N", 0.8333, 0.6667, 0.1813], ["N", 0.8333, 0.1667, 0.1813], ["Ga", 0.0, 0.5, 0.2234], ["Ga", 0.1667, 0.8333, 0.2234], ["Ga", 0.0, 0.0, 0.2234], ["Ga", 0.1667, 0.3333, 0.2234], ["Ga", 0.3333, 0.6667, 0.2234], ["Ga", 0.3333, 0.1667, 0.2234], ["Ga", 0.5, 0.5, 0.2234], ["Ga", 0.6667, 0.8333, 0.2234], ["Ga", 0.5, 0.0, 0.2234], ["Ga", 0.6667, 0.3333, 0.2234], ["Ga", 0.8333, 0.6667, 0.2234], ["Ga", 0.8333, 0.1667, 0.2234], ["N", 0.1667, 0.6667, 0.2371], ["N", 0.3333, 1.0, 0.2371], ["N", 0.1667, 0.1667, 0.2371], ["N", 0.3333, 0.5, 0.2371], ["N", 0.5, 0.8333, 0.2371], ["N", 0.5, 0.3333, 0.2371], ["N", 0.6667, 0.6667, 0.2371], ["N", 0.8333, 1.0, 0.2371], ["N", 0.6667, 0.1667, 0.2371], ["N", 0.8333, 0.5, 0.2371], ["N", 0.0, 0.8333, 0.2371], ["N", 1.0, 0.3333, 0.2371], ["H", 0.3333, 1.0, 0.2591], ["H", 0.1667, 0.1667, 0.2591], ["H", 0.3333, 0.5, 0.2591], ["H", 0.5, 0.8333, 0.2591], ["H", 0.6667, 0.6667, 0.2591], ["H", 0.6667, 0.1667, 0.2591], ["H", 0.8333, 0.5, 0.2591], ["H", 0.0, 0.8333, 0.2591], ["H", 1.0, 0.3333, 0.2591], ["O", 0.0062, 0.7533, 0.9015], ["O", 0.5473, 0.2417, 0.6825], ["O", 0.48, 0.1585, 0.9185], ["O", 0.6858, 0.1545, 0.8046], ["O", 0.44, 0.9856, 0.8634], ["O", 0.5949, 0.4461, 0.7271], ["Ga", 0.8109, 0.1291, 0.713], ["O", 0.0286, 0.5834, 0.9565], ["O", 0.3062, 0.8267, 0.9188], ["O", 0.9624, 0.2816, 0.6956], ["Ga", 0.6384, 0.2952, 0.819], ["O", 0.8389, 0.6707, 0.6425], ["O", 0.6491, 0.0593, 0.6915], ["O", 0.7218, 0.3499, 0.6395], ["Ga", 0.2069, 0.6569, 0.9387], ["Ga", 0.5464, 0.4473, 0.7663], ["Ga", 0.1639, 0.8293, 0.7077], ["O", 0.1348, 0.5461, 0.8172], ["Ga", 0.3282, 0.4881, 0.9418], ["O", 0.3354, 0.6558, 0.643], ["O", 0.6442, 0.3143, 0.9597], ["O", 0.3891, 0.3583, 0.9166], ["Ga", 0.6734, 0.1707, 0.7647], ["O", 0.2103, 0.8318, 0.6411], ["O", 0.5267, 0.4969, 0.9625], ["Ga", 0.318, 0.9866, 0.8308], ["O", 0.4783, 0.7009, 0.8152], ["Ga", 0.9045, 0.8857, 0.8286], ["O", 0.6973, 0.8419, 0.9595], ["O", 0.8507, 0.9908, 0.8067], ["O", 0.0012, 0.9908, 0.8615], ["O", 0.7243, 0.7605, 0.8458], ["Ga", 0.6429, 0.1552, 0.9417], ["O", 0.8416, 0.4868, 0.6945], ["O", 0.4631, 0.7781, 0.713], ["O", 0.1656, 0.8741, 0.8532], ["O", 0.4481, 0.4781, 0.8582], ["La", 0.6215, 0.9485, 0.8296], ["O", 0.9572, 0.4302, 0.8762], ["O", 0.1874, 0.0291, 0.9182], ["O", 0.7856, 0.1297, 0.9619], ["Ga", 0.4837, 0.3089, 0.9433], ["Ga", 0.8422, 0.4728, 0.7826], ["O", 0.1685, 0.8454, 0.7471], ["O", 0.4911, 0.0248, 0.751], ["Ga", 0.9918, 0.7276, 0.9401], ["O", 0.3115, 0.1554, 0.8682], ["O", 0.1815, 0.1786, 0.7138], ["Ga", 0.8497, 0.5198, 0.657], ["La", 0.3599, 0.3085, 0.6774], ["Ga", 0.1389, 0.4682, 0.8825], ["O", 0.3267, 0.1615, 0.9622], ["O", 0.7677, 0.7397, 0.6978], ["O", 0.5476, 0.8216, 0.8749], ["O", 0.6534, 0.7931, 0.6445], ["Ga", 0.2065, 0.292, 0.745], ["Ga", 0.2854, 0.294, 0.8541], ["O", 0.2344, 0.6519, 0.869], ["O", 0.8171, 0.1623, 0.6433], ["O", 0.827, 0.6814, 0.959], ["O", 0.7495, 0.2661, 0.7303], ["Ga", 0.0062, 0.8016, 0.7693], ["Ga", 0.8971, 0.0304, 0.7685], ["Ga", 0.32, 0.9921, 0.9391], ["Ga", 0.3069, 0.6753, 0.8055], ["Ga", 0.9582, 0.1152, 0.8814], ["Ga", 0.3442, 0.0018, 0.6572], ["O", 0.1431, 0.2885, 0.6462], ["O", 0.4557, 0.5499, 0.6928], ["Ga", 0.1847, 0.6659, 0.6578], ["O", 0.475, 0.485, 0.6406], ["O", 0.3162, 0.6296, 0.9649], ["O", 0.9566, 0.7802, 0.8081], ["O", 0.9527, 0.9862, 0.6434], ["O", 0.2215, 0.2595, 0.8173], ["Ga", 0.473, 0.1578, 0.8787], ["O", 0.9144, 0.6169, 0.758], ["O", 0.3603, 0.2976, 0.7638], ["O", 0.4443, 0.1805, 0.8193], ["O", 0.1503, 0.6646, 0.6957], ["O", 0.0159, 0.5362, 0.6413], ["Ga", 0.3271, 0.9028, 0.7708], ["Ga", 0.6596, 0.1765, 0.6604], ["Ga", 0.4933, 0.9528, 0.7137], ["O", 0.3444, 0.9581, 0.6951], ["O", 0.5865, 0.4916, 0.8047], ["O", 0.8915, 0.0263, 0.6942], ["Ga", 0.1533, 0.1541, 0.9401], ["O", 0.1881, 0.4997, 0.9199], ["Ga", 0.673, 0.3535, 0.7098], ["O", 0.2128, 0.3254, 0.962], ["O", 0.73, 0.1591, 0.9091], ["O", 0.9966, 0.0261, 0.9624], ["O", 0.0574, 0.8872, 0.6903], ["Ga", 0.5591, 0.6033, 0.8278], ["O", 0.957, 0.9219, 0.7501], ["O", 0.0564, 0.2037, 0.7693], ["O", 0.2335, 0.9933, 0.7929], ["O", 0.7648, 0.0574, 0.7506], ["O", 0.3109, 0.7148, 0.7664], ["O", 0.1345, 0.3109, 0.8673], ["Ga", 0.4985, 0.5175, 0.8955], ["La", 0.0085, 0.2995, 0.8122], ["Ga", 0.9703, 0.1692, 0.6638], ["O", 0.2314, 0.4643, 0.7368], ["Ga", 0.8294, 0.8236, 0.6637], ["O", 0.1612, 0.8545, 0.9613], ["Ga", 0.3808, 0.8129, 0.8837], ["O", 0.509, 0.034, 0.6401], ["O", 0.3717, 0.8732, 0.8099], ["Ga", 0.4882, 0.6432, 0.6589], ["Ga", 0.793, 0.2624, 0.8773], ["O", 0.8184, 0.9459, 0.9042], ["O", 0.8227, 0.452, 0.8219], ["La", 0.0118, 0.467, 0.727], ["O", 0.6893, 0.6395, 0.9031], ["Ga", 0.6146, 0.6208, 0.7159], ["Ga", 0.6555, 0.6716, 0.9429], ["La", 0.0126, 0.6329, 0.8484], ["Ga", 0.3878, 0.6423, 0.7402], ["O", 0.4824, 0.012, 0.9609], ["Ga", 0.6938, 0.7953, 0.8846], ["O", 0.9303, 0.373, 0.7739], ["O", 0.6483, 0.3369, 0.7762], ["Ga", 0.1103, 0.936, 0.8845], ["O", 0.5371, 0.6152, 0.7521], ["O", 0.6438, 0.2757, 0.8615], ["O", 0.4766, 0.6331, 0.9217], ["O", 0.3138, 0.1367, 0.6422], ["Ga", 0.0235, 0.9988, 0.7129], ["O", 0.0199, 0.1737, 0.9183], ["Ga", 0.8492, 0.0277, 0.9404], ["Ga", 0.3076, 0.1857, 0.7957], ["O", 0.8438, 0.1468, 0.8563]]}, "definitions": "The barrier for holes is the channel's valence edge less the insulator's, and that for electrons is the insulator's conduction edge less the channel's. By our own rule, the glass's valence edge passes over one filled level for every 20 anions, which in oxides usually puts it 0.2 to 0.7 eV under the highest, and with nitrogen can put it further. Its conduction edge passes over up to as many empty levels that are spread over fewer than ten atoms.", "run_times": ["r²SCAN and HSE06 on the channel's crystal (4 atoms): 11 s on 16 vCPUs (Intel Xeon).", "melt, quench and vibrations of the glass with PET-MAD, 6 runs (120 atoms): 1,755 to 3,401 s each on 4 vCPUs (AMD EPYC, Intel Xeon).", "r²SCAN relaxation of the glass in the DFT code, 6 runs (120 atoms): 153 to 1,069 s each on 16 vCPUs (AMD EPYC, Intel Xeon).", "levels of the glass in the DFT code, once with HSE06 and twice with dielectric-dependent PBE0, 6 runs (120 atoms): 466 to 1,657 s each on 16 vCPUs (AMD EPYC, Intel Xeon).", "melt and quench of the insulator on the channel with PET-MAD, 10 runs (302 atoms): 784 to 2,167 s each on 16 vCPUs (AMD EPYC, Intel Xeon).", "r²SCAN relaxation of the stack in the DFT code, 10 runs (392 atoms): 313 to 996 s each on 16 vCPUs (AMD EPYC, Intel Xeon)."]}